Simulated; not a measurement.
{"formula": "Mg6AgAl2", "space_group": "P-62m", "property": "Bader charges", "method": {"name": "r²SCAN, with Bader's analysis of the density", "program": "our DFT code", "known_error": "In our tests on over 100 crystals, our DFT code's and VASP's mean charges of an element differed by 0.01 e in the median, and by about 0.3 e at most, in perchlorates, where our DFT code's match a calculation with all the electrons."}, "notes": ["A Bader charge is not an oxidation state: in a salt it's usually smaller, and in an alloy it also counts how the atoms share the space.", "Our own script averages the atoms' charges, and gives any maximum of the density on a bond between two like atoms of a non-metal or metalloid to those atoms.", "Electrons between the atoms, as in an electride, count as an atom's unless the density has a maximum there."], "structure": {"cell": {"a": 8.04, "c": 3.224}, "sites": [["Mg", "3f", 0.3737, 0, 0], ["Mg", "3g", 0.7168, 0, 0.5], ["Ag", "1a", 0, 0, 0], ["Al", "2d", "1/3", "2/3", 0.5]], "relaxed_in": "r²SCAN", "starting_structure": "a calculated one from the Alexandria database"}, "values": {"mean_charges_e": {"Mg": 1.42, "Ag": -3.1, "Al": -2.7}, "mean_basin_volumes_Å3": {"Mg": 7.9, "Ag": 44.4, "Al": 44.4}}, "ground_state": {"method": "r²SCAN", "program": "our DFT code", "energy_above_hull_meV_per_atom": 24, "magnetic_order": "none"}, "run_times": {"this_property": ["Our DFT code, r²SCAN single point with Bader charges (9 atoms, 576 k-points): 23 s on 4 vCPUs (AMD EPYC)."]}}